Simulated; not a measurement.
{"formula": "CeSI", "space_group": "Pbca", "property": "lattice thermal conductivity", "of": {"temperature_K": 600}, "method": {"name": "the phonons' Boltzmann equation with three-phonon, four-phonon and isotope scattering but none by spins, and wave-like tunnelling between branches, on forces from r²SCAN+rVV10", "program": "The DFT code, phono3py 4.13 and FourPhonon 1.3, with our own scripts for the force constants", "known_error": "In our test of r²SCAN near 300 K on 7 crystals with such strongly damped phonons, it was typically a factor of 1.4 from the measured value, and mostly too low. None of those was a metal or a magnet, or held hydrogen."}, "notes": ["The conductivity is a mean over directions, for the perfect lattice as it is at 0 K, whether or not that survives to this temperature.", "The force constants were fitted to the forces in 58 randomly displaced supercells, with Born charges found by perturbation theory with PBEsol+U, on the crystal as relaxed in that, with a U of 4 eV on Ce.", "The forces are those of the ferromagnetic state that was calculated, at 0 K. Heat that the spins carry is left out, and so is their scattering of phonons. That scattering would lower the lattice's part, above all where the spins are disordered. In our test at 300 K, MnF₂, MnO and MnTe, and NiO and Fe₂O₃ with a U, came out at 0.7 to 1.4 times their measured conductivities, but Cr₂O₃ at 3.4 times.", "The strongest bonds set the cubic forces' share, which says little of a loosely held atom.", "The carriers' medians are weighted by the heat that each mode carries, and that of the free path needn't be the product of the other two. These medians follow whichever modes still carry the heat, so more scattering can raise them.", "Branches are counted from the lowest at each wavevector.", "The phonons' mesh has 315 wavevectors, and a listed mode's share of the heat is that of all its equivalent wavevectors together. The modes nearest Γ also stand for the longer waves that the mesh misses, so their shares, and those of the lowest frequencies, depend on the mesh.", "Tunnelling between branches is in the conductivity, and is left out of the shares of the heat and of the medians.", "The heat capacity and the diffusivity too are the vibrations' alone.", "Wavevectors q are in the reciprocal axes of the conventional cell.", "The values leave out spin–orbit coupling.", "The remaining notes are on the crystal's structure and ground state.", "A real form can lie above another if it is made at high pressure or temperature. DFT can also misrank two forms, as r²SCAN puts rutile above anatase, and hcp Co above bcc.", "r²SCAN leaves the 4f electron of trivalent Ce at the Fermi level, which can make an insulator a metal. A partly filled 4f shell has several states in r²SCAN, and a calculation can end in one that is up to 0.1 eV per atom above the lowest.", "r²SCAN+rVV10 can choose the wrong magnetic order, or give one to a crystal that really has none."], "caution": "Some of these results are doubtful; see the notes after them.", "values": {"conductivity_W_per_m_K": 0.73, "conductivity_by_axis_W_per_m_K": {"a": 0.83, "b": 0.49, "c": 0.89}, "isotopically_pure_conductivity_W_per_m_K": 0.74, "conductivity_in_100_nm_grains_W_per_m_K": 0.66, "conductivity_by_axis_within_one_100_nm_grain_W_per_m_K": {"a": 0.76, "b": 0.42, "c": 0.81}, "frequency_below_which_heat_is_carried_in_100_nm_grains_cm-1": {"50%": 45, "90%": 214}, "percent_of_heat_by_the_lowest_three_branches_in_100_nm_grains": 42, "lattice_thermal_diffusivity_mm2_per_s": 0.56, "isochoric_heat_capacity_MJ_per_m3_K": 1.32, "heat_carriers": {"median_free_path_nm": 4.0, "median_speed_km_per_s": 1.5, "median_lifetime_ps": 3.3, "percent_of_heat_capacity_that_carries_half_the_heat": 2.6}, "frequency_below_which_heat_is_carried_cm-1": {"50%": 38, "90%": 204}, "percent_of_heat_by_frequency_cm-1": {"0 to 25": 31, "25 to 50": 28, "50 to 75": 12, "75 to 100": 7, "100 to 125": 5, "125 to 150": 3, "150 to 175": 0, "175 to 200": 2, "200 to 225": 3, "225 to 250": 3, "over 250": 5}, "percent_of_heat_by_branch": {"1": 19, "2": 18, "3": 12, "4": 3, "5": 2, "6": 1, "7 to 72": 45}, "modes_that_carry_the_most_heat": [{"branch": 3, "at": "q = (0, 1/5, 0)", "equivalent_wavevectors": 2, "frequency_cm-1": 14, "speed_km_per_s": 3.0, "lifetime_ps": 40, "percent_of_heat": 3.5}, {"branch": 1, "at": "q = (0, 1/5, 1/7)", "equivalent_wavevectors": 4, "frequency_cm-1": 13, "speed_km_per_s": 2.0, "lifetime_ps": 26, "percent_of_heat": 2.4}, {"branch": 2, "at": "q = (1/9, 0, 0)", "equivalent_wavevectors": 2, "frequency_cm-1": 11, "speed_km_per_s": 2.1, "lifetime_ps": 43, "percent_of_heat": 2.3}, {"branch": 1, "at": "q = (0, 0, 1/7)", "equivalent_wavevectors": 2, "frequency_cm-1": 13, "speed_km_per_s": 2.0, "lifetime_ps": 27, "percent_of_heat": 1.7}, {"branch": 1, "at": "q = (1/9, 1/5, 1/7)", "equivalent_wavevectors": 8, "frequency_cm-1": 16, "speed_km_per_s": 1.9, "lifetime_ps": 12, "percent_of_heat": 1.7}, {"branch": 2, "at": "q = (1/9, 0, 1/7)", "equivalent_wavevectors": 4, "frequency_cm-1": 17, "speed_km_per_s": 2.0, "lifetime_ps": 18, "percent_of_heat": 1.6}, {"branch": 2, "at": "q = (1/9, 1/5, 1/7)", "equivalent_wavevectors": 8, "frequency_cm-1": 19, "speed_km_per_s": 1.9, "lifetime_ps": 10, "percent_of_heat": 1.4}, {"branch": 3, "at": "q = (1/9, 0, 0)", "equivalent_wavevectors": 2, "frequency_cm-1": 17, "speed_km_per_s": 3.0, "lifetime_ps": 14, "percent_of_heat": 1.4}], "heat_capacity_weighted_anharmonic_linewidth_percent_of_frequency": 4.9, "cubic_forces_at_classical_thermal_displacements_percent_of_harmonic": 25, "four_phonon_percent_of_heat_carrying_phonons_scattering": 11, "tunnelling_percent_of_conductivity": 27}, "structure": {"cell": {"a": 7.041, "b": 14.353, "c": 7.34}, "sites": [["Ce", "8c", 0.2425, 0.0839, 0.0289], ["S", "8c", -0.0004, 0.5242, 0.7576], ["I", "8c", 0.1835, 0.6989, 0.4072]], "relaxed_in": "r²SCAN+rVV10", "starting_structure": "a measured one from the Crystallography Open Database"}, "ground_state": {"method": "r²SCAN+rVV10", "program": "dft", "energy_above_hull_meV_per_atom": 6, "magnetic_order": "ferromagnetic", "kind_of_order_is_decided_in_this_method": false}, "notes_on_the_results": {"notes": ["The conductivity would be 10% higher without four-phonon scattering, and unchanged in the relaxation-time approximation.", "Our own correction for the longest sound waves, which phono3py's mesh samples poorly, gives 7% of the conductivity.", "The grains' walls are taken to scatter every phonon. The conductivity in grains includes 0.20 W/(m K) of tunnelling, which was calculated again with the walls' scattering added to the modes' widths. The values by axis within one grain include tunnelling.", "Tunnelling isn't calculated again for the mean values without four-phonon scattering and with one isotope of each element, but is held at 0.20 W/(m K).", "By the fitted force constants, the lowest optical mode at Γ is 29 cm⁻¹, moving the atoms mostly along a, with 78% of its kinetic energy on Ce and 16% on S; and the lowest mode of the waves that double the cell, at q = (0, 1/2, 0), is 17 cm⁻¹, moving the atoms mostly along a, with 46% of its kinetic energy on Ce, 44% on I and 10% on S. Under 40 cm⁻¹ the fit can be off by tens of cm⁻¹, and can hide a weak instability. A mode can be low because its atoms are heavy, so these shares needn't show which atom is held most loosely.", "At 600 K its phonons are strongly damped. Heat then also shifts their frequencies, which is left out, and can change the value by a third or more.", "The fitted force constants give no imaginary phonon.", "Its stability wasn't tested further by a spectrum from frozen waves.", "The remaining notes are on the crystal's structure and ground state.", "The crystal lies 6 meV per atom above another structure of this formula, one built by analogy with a form of SmSI, in space group R-3m.", "The magnetic order is undecided, since the lowest states are too close to rank with confidence.", "Beside the open 4f shell of trivalent Ce, the gap in r²SCAN+rVV10 usually opens at the 4f levels, and one of this size was typically a third of HSE06's in our tests."]}, "run_times": {"this_property": ["Drawing of randomly displaced supercells: 2 s on 4 vCPUs (AMD EPYC).", "r²SCAN+rVV10 single point, 60 runs (spin-polarised): from 2.0 min (72 atoms, 3 k-points) to 46 min (120 atoms, 6 k-points) on 16 vCPUs, summing to 12 h.", "r²SCAN+rVV10 single point, 2 runs (120 atoms, 8 k-points, spin-polarised): 25 to 28 min each on 32 vCPUs (Intel Xeon).", "PBEsol+U single point, with its SCF unconverged (24 atoms, 18 k-points, spin-polarised): 22 min on 4 vCPUs (Intel Xeon).", "PBEsol+U single point, 2 runs (24 atoms, spin-polarised): 98 s (64 k-points) and 11 min (18 k-points) on 16 vCPUs.", "PBEsol+U single point, 3 runs (24 atoms, spin-polarised): from 70 s (8 k-points, light settings) to 4.6 min (18 k-points) on 4 vCPUs (Intel Xeon), summing to 7.9 min.", "PBEsol+U search for the lowest filling of the orbitals, 2 runs (24 atoms, 4 k-points, spin-polarised, light settings): 91 s to 20 min each on 4 vCPUs (Intel Xeon).", "PBEsol+U relaxation (24 atoms, 18 k-points, spin-polarised, 6 steps): 5.2 min on 16 vCPUs (Intel Xeon).", "PBEsol+U single point with band energies, 2 runs (24 atoms, 64 k-points, spin-polarised): 49 s (bands at 4 k-points) and 2.5 min (bands at 36 k-points) on 16 vCPUs.", "PBEsol+U DFPT permittivity and Born charges with their ground state (24 atoms, 24 k-points, 192-point k-mesh for the field's response in a reduced basis, spin-polarised): 9.5 min on 16 vCPUs (AMD EPYC).", "phono3py and FourPhonon, phonon Boltzmann transport with three-phonon scattering and randomly sampled four-phonon processes, after a fit of force constants to given forces (24 atoms, 315 three-phonon q-points): 8.8 min on 16 vCPUs (AMD EPYC).", "Together these used 231 vCPU-hours."]}}